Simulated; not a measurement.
{"formula": "AlVMoO7", "space_group": "Pnma", "property": "lattice thermal conductivity", "of": {"temperature_K": 300}, "method": {"name": "the phonons' Boltzmann equation with three-phonon, four-phonon and isotope scattering, and wave-like tunnelling between branches, on forces from r²SCAN", "program": "The DFT code, phono3py 4.13 and FourPhonon 1.3, with our own scripts for the force constants", "known_error": "In our test of r²SCAN near 300 K on 44 crystals that are bonded in three dimensions, it lay typically 13% above single crystals' measured values and 50% above polycrystals', and one in ten was off by a factor of 2."}, "notes": ["The conductivity is a mean over directions, for the perfect lattice as it is at 0 K, whether or not that survives to this temperature.", "The force constants were fitted to the forces in 36 randomly displaced supercells, with Born charges found by perturbation theory with r²SCAN.", "The strongest bonds set the cubic forces' share, which says little of a loosely held atom.", "The carriers' medians are weighted by the heat that each mode carries, and that of the free path needn't be the product of the other two. These medians follow whichever modes still carry the heat, so more scattering can raise them.", "The carriers' speed along a direction is only its part that way, and the figures that name no direction are of the mean.", "Branches are counted from the lowest at each wavevector.", "The phonons' mesh has 105 wavevectors, and a listed mode's share of the heat is that of all its equivalent wavevectors together. The modes nearest Γ also stand for the longer waves that the mesh misses, so their shares, and those of the lowest frequencies, depend on the mesh. The four-phonon rates are sampled at random, so the lifetime and share of a mode that is scattered mostly that way can be far off.", "Tunnelling between branches is in the conductivity, and is left out of the shares of the heat and of the medians.", "An element's sites are numbered in the order in which the structure lists them.", "Wavevectors q are in the reciprocal axes of the conventional cell.", "The remaining notes are on the crystal's structure and ground state.", "In our tests on thirteen oxides of pentavalent V, the gap in r²SCAN was from 13% narrower than the measured one to 30% wider, and more often wider."], "values": {"conductivity_W_per_m_K": 2.9, "conductivity_by_axis_W_per_m_K": {"a": 1.7, "b": 5.4, "c": 1.6}, "isotopically_pure_conductivity_W_per_m_K": 2.9, "conductivity_in_100_nm_grains_W_per_m_K": 2.6, "conductivity_by_axis_within_one_100_nm_grain_W_per_m_K": {"a": 1.6, "b": 4.7, "c": 1.4}, "frequency_below_which_heat_is_carried_in_100_nm_grains_cm-1": {"50%": 94, "90%": 367}, "percent_of_heat_by_the_lowest_three_branches_in_100_nm_grains": 25, "lattice_thermal_diffusivity_mm2_per_s": 1.4, "isochoric_heat_capacity_MJ_per_m3_K": 2.07, "heat_carriers": {"median_free_path_nm": 7.6, "median_speed_km_per_s": 3.0, "median_lifetime_ps": 2.3, "percent_of_heat_capacity_that_carries_half_the_heat": 2.3}, "heat_carriers_along_the_best_direction": {"median_speed_km_per_s": 3.2, "median_lifetime_ps": 2.1, "percent_of_heat_capacity_that_carries_half_the_heat": 1.8}, "heat_carriers_along_the_worst_direction": {"median_speed_km_per_s": 1.5, "median_lifetime_ps": 3.3, "percent_of_heat_capacity_that_carries_half_the_heat": 0.63}, "frequency_below_which_heat_is_carried_cm-1": {"50%": 85, "90%": 337}, "percent_of_heat_by_frequency_cm-1": {"0 to 100": 66, "100 to 200": 16, "200 to 300": 6, "300 to 400": 4, "400 to 500": 2, "500 to 600": 1, "over 600": 4}, "percent_of_heat_by_branch": {"1": 14, "2": 13, "3": 4, "4": 3, "5": 6, "6": 8, "7 to 120": 52}, "modes_that_carry_the_most_heat": [{"branch": 2, "at": "q = (0, 1/7, 0)", "equivalent_wavevectors": 2, "frequency_cm-1": 31, "speed_km_per_s": 3.5, "lifetime_ps": 23, "percent_of_heat": 3.5}, {"branch": 6, "at": "q = (1/3, 1/7, 1/5)", "equivalent_wavevectors": 8, "frequency_cm-1": 76, "speed_km_per_s": 4.4, "lifetime_ps": 6.0, "percent_of_heat": 3.2}, {"branch": 5, "at": "q = (0, 1/7, 0)", "equivalent_wavevectors": 2, "frequency_cm-1": 64, "speed_km_per_s": 6.0, "lifetime_ps": 7.1, "percent_of_heat": 3.2}, {"branch": 1, "at": "q = (0, 1/7, 0)", "equivalent_wavevectors": 2, "frequency_cm-1": 28, "speed_km_per_s": 3.1, "lifetime_ps": 25, "percent_of_heat": 2.8}, {"branch": 2, "at": "q = (0, 1/7, 1/5)", "equivalent_wavevectors": 4, "frequency_cm-1": 39, "speed_km_per_s": 2.9, "lifetime_ps": 16, "percent_of_heat": 2.5}, {"branch": 1, "at": "q = (1/3, 1/7, 1/5)", "equivalent_wavevectors": 8, "frequency_cm-1": 43, "speed_km_per_s": 3.4, "lifetime_ps": 5.3, "percent_of_heat": 2.2}, {"branch": 2, "at": "q = (1/3, 0, 0)", "equivalent_wavevectors": 2, "frequency_cm-1": 34, "speed_km_per_s": 3.6, "lifetime_ps": 12, "percent_of_heat": 2.0}, {"branch": 7, "at": "q = (0, 1/7, 1/5)", "equivalent_wavevectors": 4, "frequency_cm-1": 82, "speed_km_per_s": 5.8, "lifetime_ps": 3.5, "percent_of_heat": 1.6}], "heat_capacity_weighted_anharmonic_linewidth_percent_of_frequency": 3.0, "cubic_forces_at_classical_thermal_displacements_percent_of_harmonic": 14, "four_phonon_percent_of_heat_carrying_phonons_scattering": 24, "tunnelling_percent_of_conductivity": 22}, "structure": {"cell": {"a": 12.788, "b": 5.372, "c": 8.171}, "sites": [["Al", "4c", 0.1123, 0.25, 0.2346], ["V", "4c", 0.0132, 0.25, 0.5695], ["Mo", "4c", 0.3555, 0.25, 0.454], ["O", "4c", 0.0921, 0.25, 0.7177], ["O", "4c", 0.2468, 0.25, 0.322], ["O", "4c", 0.4731, 0.25, 0.3423], ["O", "8d", 0.07, 0.0209, 0.4026], ["O", "8d", 0.1482, 0.008, 0.0848]], "relaxed_in": "r²SCAN", "starting_structure": "a measured one from the Crystallography Open Database"}, "ground_state": {"method": "r²SCAN", "program": "dft", "energy_above_hull_meV_per_atom": 1, "magnetic_order": "none"}, "notes_on_the_results": {"notes": ["The conductivity would be 34% higher without four-phonon scattering, and 2% lower in the relaxation-time approximation.", "Our own correction for the longest sound waves, which phono3py's mesh samples poorly, gives 9% of the conductivity.", "The grains' walls are taken to scatter every phonon. The conductivity in grains includes 0.62 W/(m K) of tunnelling, which was calculated again with the walls' scattering added to the modes' widths. The values by axis within one grain include tunnelling.", "Tunnelling isn't calculated again for the mean values without four-phonon scattering and with one isotope of each element, but is held at 0.62 W/(m K).", "By the fitted force constants, the lowest optical mode at Γ is 40 cm⁻¹, moving the atoms mostly along b, with 50% of its kinetic energy on O (44% on O5) and 37% on Mo; and the lowest mode of the waves that double the cell, at q = (1/2, 0, 1/2), is 21 cm⁻¹, with 59% of its kinetic energy on O (16% on O4 and 13% on O5), 25% on V and 11% on Mo. Under 40 cm⁻¹ the fit can be off by tens of cm⁻¹, and can hide a weak instability. A mode can be low because its atoms are heavy, so these shares needn't show which atom is held most loosely.", "A separate calculation of its harmonic spectrum, by frozen waves, found no imaginary mode at its own wavevectors."]}, "run_times": {"this_property": ["Drawing of randomly displaced supercells: 3 s on 4 vCPUs (AMD EPYC).", "r²SCAN single point, 40 runs: from 12 s (120 atoms, 2 k-points) to 77 s (200 atoms, 6 k-points) on 16 vCPUs (AMD EPYC), summing to 17 min.", "r²SCAN DFPT permittivity and Born charges with their ground state (40 atoms, 36 k-points, further k-points of its own for the field's response): 44 s on 16 vCPUs (AMD EPYC).", "phono3py and FourPhonon, phonon Boltzmann transport with three-phonon scattering and randomly sampled four-phonon processes, after a fit of force constants to given forces (40 atoms, 105 three-phonon q-points): 8.2 min on 16 vCPUs (AMD EPYC).", "Together these used 7.0 vCPU-hours."]}}